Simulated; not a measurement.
{"material": "amorphous SiO₂/largely crystalline HfO₂ with an oxide layer of 75% V and 25% Lu", "family": "dipole layers between amorphous silica and largely crystalline hafnia", "design": {"dopant": "Lu", "codopant": "V", "share": 75}, "added_cations_1e14_per_cm2": {"Lu": 1.81, "V": 5.44}, "method": "Learned potentials made this structure. NEP89 quenched the two films, and PET-MAD relaxed them, and then, with every mass set to 25 u, melted the middle of the stack at 5000 K, held it at 3200 K for 4.5 ps, cooled it to 1400 K in 9 ps and then to 100 K, and relaxed it. r²SCAN at 500 eV (PAW, Γ point, dipole correction) then relaxed it for up to 12 steps, towards 0.12 eV/Å. Atoms tagged 0 stayed where the potentials put them, and those tagged 2 moved as one body. The undoped stacks' and crystalline oxides' values were calculated beforehand in the DFT code, with the same PAW files. A threshold shift is the vacuum step of a blank, which is the same stack with a layer of HfO₂, less this stack's.", "check_against_measurements": "This method missed its check: for six elements, differences between mean shifts were 0.32 V off, where 0.25 was allowed and predicting no change gives 0.44. That supports a large change's direction, and not its size. The other quantities are unchecked. No measured shift was compared for Lu. No measured shift was compared for V.", "limits": "There is no silicon channel, gate metal or fixed charge, and the layer was put at the interface by hand. The potentials have no explicit long-range electrostatics. PET-MAD's energies favour large dipoles more than r²SCAN's do, so it probably exaggerates differences between layers. The slab's free faces can set its gap. The melt's height is fixed by an assumed volume for each oxide, which the added thickness mostly repeats.", "note": "This is one small glass. Its step scatters from glass to glass by 0.6 to 1.2 V, depending on the layer, so only the mean of many is a prediction. A state's shares are as the DFT code divides it among the atoms, and another division would give other shares.", "zero_of_the_shifts": "The blank only adds HfO₂ to HfO₂, which should shift nothing, yet its vacuum step lies 0.26 ± 0.05 V from that of the stack with no layer, for an unknown cause. So the zero of these shifts is unsure by about that much, and those from the blank were mostly more negative than the measured ones. This layer's mean shift is negative from the blank and positive from the stack with no layer, so the calculation doesn't show which way it moves a threshold.", "threshold_shift_of_all_cells_V": {"mean": -0.112, "standard_error": 0.066, "cells": 127, "mean_from_the_stack_with_no_layer": 0.15}, "r2SCAN": {"vacuum_step_hafnia_less_silica_eV": -2.319, "slab_gap_eV": 1.657, "highest_filled_state_shares": {"O": 0.92, "Si": 0.03, "Hf": 0.0, "V": 0.02, "Lu": 0.03}, "lowest_empty_state_shares": {"O": 0.23, "Si": 0.0, "Hf": 0.04, "V": 0.74, "Lu": 0.0}, "threshold_shift_V": 0.701, "largest_force_left_eV_per_angstrom": 0.1, "dopants": {"Lu": {"effective_coordination_number": 5.27, "oxygen_bond_angstrom": 2.201, "share_of_its_oxygens_on_Si": 0.27, "share_of_its_oxygens_on_Hf": 0.36}, "V": {"effective_coordination_number": 3.97, "oxygen_bond_angstrom": 1.734, "share_of_its_oxygens_on_Si": 0.12, "share_of_its_oxygens_on_Hf": 0.65}}, "Si_O_Si_bridges": 45, "oxygens_on_one_Si": 6, "O_O_bonds": 0}, "structure_from_the_learned_potentials": {"cell_angstrom": [10.5, 10.5, 30.0], "elements": "O O O O Si O Si O O O O O Si O O Si Si Si O Si Si O O O Si O Si O O Si O O O Si O O O O O Si Si O O Si O O O O O Si Si O O O O O O Si Si O Si O O O Si Si O O Si O O Si O O Hf Hf O O O O O O O O O Hf Hf O Hf O Hf Hf Hf Hf O O Hf O Hf O O O O O O O O Hf Hf O Hf Hf Hf O O O Hf O O O O O O Hf O Hf O O O O O O Hf Hf O O O Hf O O O O Hf Hf O O V V O V O O Lu O O O O O O O O O V V Lu O V O O O", "tags": "10110000110111101011100100001110110111110001000101110100000011100101001011211212112221121211122221221211121222221122222121121111121221211112221211111111111111111111111111", "positions_angstrom": [[4.316, 8.684, 9.473], [8.443, 6.073, 7.93], [6.552, 6.164, 12.339], [4.374, 9.578, 11.844], [9.724, 2.888, 8.411], [2.887, 0.908, 8.116], [4.263, 3.494, 7.084], [10.034, 6.24, 5.92], [0.825, 8.693, 10.248], [2.362, 2.329, 13.464], [4.219, 4.968, 6.417], [9.739, 6.682, 10.235], [3.502, 1.836, 9.403], [5.868, 6.453, 9.754], [1.234, 6.347, 11.81], [7.697, 0.242, 5.941], [3.258, 2.936, 12.272], [8.454, 5.959, 6.297], [7.278, 1.685, 11.399], [2.808, 6.152, 12.118], [6.238, 2.815, 12.004], [3.634, 6.554, 8.279], [2.22, 6.694, 6.114], [9.443, 2.704, 12.327], [1.938, 1.7, 7.029], [7.77, 4.581, 5.707], [6.352, 8.117, 6.201], [4.83, 7.526, 6.056], [7.894, 4.985, 10.304], [5.028, 9.844, 10.351], [4.775, 2.333, 12.532], [3.028, 2.708, 6.328], [8.918, 8.913, 9.12], [9.025, 5.573, 9.353], [8.655, 2.882, 7.224], [9.283, 1.934, 9.679], [1.28, 7.17, 15.497], [3.238, 7.432, 13.07], [2.774, 2.384, 10.782], [8.934, 1.583, 11.229], [7.491, 9.409, 8.584], [9.236, 10.458, 5.498], [0.541, 7.594, 8.015], [0.004, 9.734, 12.791], [6.641, 9.567, 5.469], [3.904, 3.24, 8.676], [10.012, 4.357, 9.046], [6.618, 9.717, 9.956], [6.643, 8.289, 7.784], [4.39, 7.077, 9.569], [6.474, 5.469, 10.901], [1.694, 9.652, 12.659], [7.672, 0.173, 7.575], [9.997, 8.222, 12.404], [0.144, 10.117, 7.782], [0.609, 8.67, 5.614], [5.844, 3.1, 6.913], [0.024, 8.908, 8.863], [0.727, 7.261, 6.415], [7.322, 1.73, 5.389], [0.234, 7.454, 11.206], [3.15, 4.598, 12.497], [3.566, 6.438, 10.758], [1.306, 0.767, 5.857], [0.179, 10.134, 6.152], [3.212, 9.078, 12.906], [0.671, 2.4, 7.83], [5.704, 6.154, 18.383], [3.73, 6.478, 6.681], [7.495, 7.1, 5.655], [4.679, 0.857, 9.908], [7.357, 3.101, 6.295], [5.21, 0.655, 18.848], [10.377, 0.117, 18.913], [7.417, 7.288, 24.183], [1.148, 3.742, 20.43], [2.331, 8.965, 20.675], [8.565, 2.038, 24.611], [5.418, 9.095, 20.95], [8.891, 3.79, 22.798], [8.759, 1.986, 17.301], [7.465, 2.317, 20.259], [3.315, 5.534, 24.608], [0.917, 3.785, 22.605], [0.878, 9.038, 24.563], [3.733, 1.969, 19.268], [9.132, 5.582, 19.209], [8.566, 9.036, 24.611], [6.253, 3.865, 20.505], [6.166, 3.79, 22.598], [1.908, 2.418, 15.395], [3.728, 5.348, 18.97], [1.172, 0.216, 20.51], [7.417, 3.788, 24.184], [3.321, 9.042, 24.607], [6.124, 9.04, 24.552], [4.757, 9.04, 23.078], [10.262, 5.517, 20.937], [10.008, 9.039, 23.089], [3.32, 2.039, 24.607], [2.166, 5.683, 20.284], [3.636, 3.788, 22.79], [10.305, 1.96, 20.936], [3.016, 5.919, 17.215], [9.946, 7.422, 19.153], [3.641, 7.289, 22.798], [10.019, 3.688, 19.093], [4.756, 2.04, 23.077], [7.42, 0.287, 24.184], [0.876, 2.04, 24.566], [10.008, 2.039, 23.09], [2.17, 3.787, 24.188], [6.24, 0.403, 20.441], [10.346, 2.326, 14.931], [8.889, 7.291, 22.793], [6.12, 5.539, 24.555], [2.17, 7.288, 24.188], [6.167, 7.287, 22.596], [0.919, 7.291, 22.604], [7.549, 8.053, 19.355], [3.64, 0.291, 22.791], [4.895, 5.514, 20.913], [1.607, 0.131, 15.747], [2.175, 0.288, 24.189], [8.915, 9.258, 17.382], [1.008, 7.395, 20.506], [10.493, 5.527, 17.417], [5.824, 4.681, 15.856], [4.965, 2.065, 20.982], [0.872, 5.543, 24.556], [2.283, 2.002, 20.734], [8.562, 5.541, 24.607], [4.754, 5.538, 23.08], [5.98, 7.244, 20.321], [6.124, 2.041, 24.551], [1.716, 8.01, 18.445], [5.008, 3.668, 18.942], [9.873, 3.618, 16.722], [10.253, 9.079, 20.977], [8.893, 0.288, 22.798], [0.919, 0.287, 22.608], [6.168, 0.288, 22.598], [9.106, 1.715, 19.244], [10.004, 5.542, 23.083], [2.624, 0.202, 18.974], [7.072, 3.489, 13.246], [3.05, 8.879, 18.822], [3.251, 10.343, 15.877], [3.706, 9.261, 17.143], [1.466, 5.907, 16.433], [2.516, 3.652, 18.884], [7.337, 6.693, 16.034], [9.895, 0.396, 16.11], [0.849, 2.283, 17.13], [8.07, 10.45, 19.755], [7.997, 4.647, 17.736], [10.03, 10.042, 14.262], [5.761, 3.996, 10.986], [3.753, 9.695, 14.342], [4.109, 7.592, 19.353], [8.058, 1.402, 14.519], [3.674, 1.493, 16.139], [8.79, 2.722, 13.97], [6.636, 5.557, 17.013], [7.068, 5.418, 14.182], [1.421, 4.384, 15.525], [8.985, 9.018, 18.996], [8.764, 4.244, 15.007], [7.464, 5.501, 20.361], [9.748, 0.242, 11.685]]}, "structure_after_r2SCAN": {"cell_angstrom": [10.5, 10.5, 30.0], "elements": "O O O O Si O Si O O O O O Si O O Si Si Si O Si Si O O O Si O Si O O Si O O O Si O O O O O Si Si O O Si O O O O O Si Si O O O O O O Si Si O Si O O O Si Si O O Si O O Si O O Hf Hf O O O O O O O O O Hf Hf O Hf O Hf Hf Hf Hf O O Hf O Hf O O O O O O O O Hf Hf O Hf Hf Hf O O O Hf O O O O O O Hf O Hf O O O O O O Hf Hf O O O Hf O O O O Hf Hf O O V V O V O O Lu O O O O O O O O O V V Lu O V O O O", "tags": "10110000110111101011100100001110110111110001000101110100000011100101001011211212112221121211122221221211121222221122222121121111121221211112221211111111111111111111111111", "positions_angstrom": [[4.345, 8.755, 9.391], [8.443, 6.073, 7.93], [6.472, 6.263, 12.238], [4.385, 9.602, 11.804], [9.724, 2.888, 8.411], [2.887, 0.908, 8.116], [4.263, 3.494, 7.084], [10.034, 6.24, 5.92], [0.825, 8.719, 10.248], [2.285, 2.499, 13.365], [4.219, 4.968, 6.417], [9.757, 6.68, 10.274], [3.502, 1.842, 9.389], [5.84, 6.467, 9.681], [1.244, 6.438, 11.877], [7.697, 0.242, 5.941], [3.255, 3.039, 12.208], [8.454, 5.959, 6.297], [7.268, 1.75, 11.441], [2.832, 6.274, 12.123], [6.223, 2.894, 12.003], [3.634, 6.554, 8.279], [2.22, 6.694, 6.114], [9.428, 2.819, 12.281], [1.938, 1.7, 7.029], [7.77, 4.581, 5.707], [6.352, 8.117, 6.201], [4.83, 7.526, 6.056], [7.892, 5.023, 10.302], [5.045, 9.878, 10.32], [4.758, 2.422, 12.533], [3.028, 2.708, 6.328], [8.918, 8.902, 9.121], [9.042, 5.589, 9.353], [8.655, 2.882, 7.224], [9.252, 1.952, 9.674], [1.321, 7.66, 15.317], [3.261, 7.53, 13.116], [2.775, 2.423, 10.753], [8.917, 1.643, 11.228], [7.491, 9.409, 8.584], [9.236, 10.458, 5.498], [0.541, 7.594, 8.015], [0.036, 9.831, 12.776], [6.641, 9.567, 5.469], [3.904, 3.24, 8.676], [10.012, 4.357, 9.046], [6.639, 9.744, 9.961], [6.643, 8.289, 7.784], [4.387, 7.15, 9.53], [6.452, 5.508, 10.829], [1.712, 9.73, 12.601], [7.672, 0.173, 7.575], [9.998, 8.321, 12.41], [0.144, 10.117, 7.782], [0.609, 8.67, 5.614], [5.844, 3.1, 6.913], [0.024, 8.908, 8.863], [0.727, 7.261, 6.415], [7.322, 1.73, 5.389], [0.229, 7.509, 11.228], [3.213, 4.71, 12.427], [3.542, 6.653, 10.766], [1.306, 0.767, 5.857], [0.179, 10.134, 6.152], [3.224, 9.171, 12.888], [0.671, 2.4, 7.83], [5.757, 6.734, 18.245], [3.73, 6.478, 6.681], [7.495, 7.1, 5.655], [4.698, 0.898, 9.904], [7.357, 3.101, 6.295], [5.262, 1.266, 18.717], [10.431, 0.668, 18.794], [7.472, 7.869, 24.049], [1.186, 4.326, 20.292], [2.391, 9.546, 20.573], [8.619, 2.619, 24.477], [5.479, 9.67, 20.801], [8.946, 4.371, 22.664], [8.837, 2.493, 17.194], [7.5, 2.868, 20.134], [3.369, 6.116, 24.474], [0.972, 4.366, 22.471], [0.933, 9.619, 24.429], [3.776, 2.562, 19.158], [9.182, 6.151, 19.055], [8.621, 9.617, 24.477], [6.307, 4.437, 20.372], [6.22, 4.371, 22.464], [1.964, 2.865, 15.28], [3.776, 5.931, 18.829], [1.233, 0.801, 20.376], [7.472, 4.369, 24.05], [3.375, 9.623, 24.473], [6.179, 9.621, 24.418], [4.811, 9.621, 22.944], [10.314, 6.096, 20.796], [10.063, 9.62, 22.955], [3.374, 2.62, 24.473], [2.225, 6.263, 20.162], [3.691, 4.369, 22.656], [10.35, 2.528, 20.805], [3.028, 6.471, 17.083], [10.068, 7.959, 18.981], [3.695, 7.87, 22.664], [10.053, 4.249, 18.965], [4.811, 2.621, 22.943], [7.475, 0.868, 24.05], [0.93, 2.621, 24.432], [10.062, 2.62, 22.956], [2.224, 4.368, 24.054], [6.287, 0.992, 20.302], [10.403, 2.715, 14.843], [8.944, 7.872, 22.658], [6.174, 6.12, 24.421], [2.224, 7.869, 24.054], [6.221, 7.868, 22.462], [0.974, 7.872, 22.47], [7.676, 8.542, 19.304], [3.694, 0.872, 22.657], [4.958, 6.082, 20.788], [1.663, 0.578, 15.718], [2.229, 0.869, 24.055], [8.945, 9.751, 17.31], [1.082, 7.96, 20.374], [10.557, 6.028, 17.216], [5.799, 5.044, 15.837], [5.0, 2.651, 20.857], [0.927, 6.124, 24.422], [2.322, 2.592, 20.623], [8.617, 6.122, 24.473], [4.808, 6.119, 22.946], [6.033, 7.81, 20.194], [6.178, 2.622, 24.417], [1.803, 8.629, 18.309], [5.062, 4.254, 18.81], [9.94, 4.093, 16.586], [10.288, 9.636, 20.826], [8.947, 0.869, 22.664], [0.973, 0.868, 22.474], [6.222, 0.869, 22.464], [9.144, 2.254, 19.134], [10.058, 6.123, 22.949], [2.685, 0.791, 18.874], [7.059, 3.626, 13.224], [3.131, 9.464, 18.731], [3.31, 10.774, 15.728], [3.828, 9.838, 17.083], [1.517, 6.376, 16.221], [2.561, 4.238, 18.771], [7.297, 7.092, 15.798], [9.91, 0.797, 15.965], [0.963, 2.85, 17.034], [8.099, 10.99, 19.615], [8.041, 5.2, 17.601], [10.118, 10.221, 14.245], [5.75, 4.035, 10.943], [3.737, 9.902, 14.281], [4.156, 8.133, 19.252], [8.169, 1.624, 14.553], [3.771, 1.924, 15.845], [8.81, 2.966, 13.914], [6.638, 6.035, 16.888], [7.028, 5.624, 14.096], [1.504, 4.861, 15.299], [9.069, 9.551, 18.925], [8.77, 4.553, 14.874], [7.532, 6.038, 20.224], [9.751, 0.326, 11.687]]}, "run_times": ["melt and quench of 2 cells with the learned potential PET-MAD, 64 runs (170 atoms): 2,165 to 5,495 s each on 4 vCPUs (AMD EPYC, Intel Xeon).", "r²SCAN relaxation, 128 runs (170 atoms): 115 to 897 s each on 16 vCPUs (AMD EPYC, Intel Xeon).", "HSE06 single point, 4 runs (170 atoms): 672 to 1,406 s each on 16 vCPUs (AMD EPYC, Intel Xeon)."]}